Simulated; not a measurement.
{"formula": "CdC2O4·3H2O", "space_group": "P-1", "property": "relaxed structure and formation energy", "method": {"name": "r²SCAN+rVV10", "program": "dft", "known_error": "On molecular and organic crystals with hydrogen in our tests, none with a Hubbard U, it put 14 formation energies 0.1 eV per atom below their measured enthalpies, and made volumes 5% too small, on average. Its competing phases and elements may have used one too. Put on one zero, their energies agreed within 0.13 meV per atom in nine of ten, but about one magnetic run in fifty ended in another state."}, "notes": ["The hull is built from a list of measured and predicted phases of these elements, in the same method. Most of those were relaxed by a learned potential and then loosely by DFT, which in a few left the potential's cell as it was.", "The formation energy leaves out zero-point energy, which matters with so much hydrogen.", "A label such as H1 counts that element's sites, in the structure's order.", "The formation energy is relative to hcp Cd, H₂ molecules, graphite and O₂ molecules.", "The gap in r²SCAN+rVV10 is typically 20 to 30% too narrow, by our tests."], "structure": {"cell": {"a": 5.98, "b": 6.501, "c": 8.352, "alpha": 74.54, "beta": 73.57, "gamma": 80.73}, "sites": [["Cd", "2i", 0.0497, 0.2978, 0.2049], ["H", "2i", 0.0379, 0.8887, 0.1444], ["H", "2i", 0.2404, 0.0094, 0.5678], ["H", "2i", 0.2815, 0.9023, 0.1683], ["H", "2i", 0.388, 0.7619, 0.4148], ["H", "2i", 0.3968, 0.8386, 0.6808], ["H", "2i", 0.3986, 0.3041, 0.7219], ["C", "2i", 0.0593, 0.3961, 0.5486], ["C", "2i", 0.4325, 0.584, 0.9414], ["O", "2i", 0.0875, 0.3937, 0.6928], ["O", "2i", 0.1183, 0.2424, 0.4771], ["O", "2i", 0.1581, 0.9867, 0.1135], ["O", "2i", 0.2214, 0.5566, 0.9622], ["O", "2i", 0.2867, 0.8552, 0.6087], ["O", "2i", 0.4318, 0.7231, 0.3035], ["O", "2i", 0.459, 0.2673, 0.164]], "relaxed_in": "r²SCAN+rVV10", "before_relaxation": {"source": "a measured one from the Crystallography Open Database", "space_group": "P1", "cell": {"a": 6.01, "b": 6.668, "c": 8.498, "alpha": 74.64, "beta": 74.25, "gamma": 80.91}, "sites": [["Cd", "1a", 0, 0, 0], ["Cd", "1a", 0.0987, 0.6238, 0.413], ["H", "1a", 0.0115, 0.3475, 0.1372], ["H", "1a", 0.106, 0.2175, 0.3581], ["H", "1a", 0.3043, 0.3137, 0.8032], ["H", "1a", 0.3405, 0.2605, 0.3491], ["H", "1a", 0.4166, 0.1293, 0.8986], ["H", "1a", 0.4719, 0.1214, 0.5953], ["H", "1a", 0.5143, 0.4692, 0.9687], ["H", "1a", 0.6318, 0.5897, 0.8052], ["H", "1a", 0.6439, 0.9934, 0.4965], ["H", "1a", 0.673, 0.4369, 0.5412], ["H", "1a", 0.7701, 0.3016, 0.2086], ["H", "1a", 0.8181, 0.3238, 0.6551], ["C", "1a", 0.1109, 0.7071, 0.7625], ["C", "1a", 0.4713, 0.8935, 0.1478], ["C", "1a", 0.6055, 0.7349, 0.2664], ["C", "1a", 0.991, 0.911, 0.6682], ["O", "1a", 0.1327, 0.7012, 0.9035], ["O", "1a", 0.1611, 0.5621, 0.6869], ["O", "1a", 0.1988, 0.3246, 0.3326], ["O", "1a", 0.2624, 0.8652, 0.1681], ["O", "1a", 0.3284, 0.1706, 0.8205], ["O", "1a", 0.4972, 0.0616, 0.5054], ["O", "1a", 0.5026, 0.5871, 0.3734], ["O", "1a", 0.5874, 0.0287, 0.0402], ["O", "1a", 0.6187, 0.5679, 0.9186], ["O", "1a", 0.7833, 0.4545, 0.5919], ["O", "1a", 0.8193, 0.7518, 0.2406], ["O", "1a", 0.889, 0.3039, 0.1136], ["O", "1a", 0.9207, 0.062, 0.7359], ["O", "1a", 0.9622, 0.9113, 0.5251]]}}, "values": {"formation_energy_eV_per_atom": -1.176, "energy_above_hull_meV_per_atom": 37, "cohesive_energy_eV_per_atom": 4.35, "band_gap_eV": 4.05, "gap_is_direct": false, "least_direct_gap_eV": 4.07, "density_g_per_cm3": 2.83, "volume_Å3_per_atom": 9.34, "magnetic_order": "none", "dimensions_of_bonding": 2, "is_polar": false, "nearest_neighbours_Å": {"H–O": 0.97, "C–O": 1.25, "Cd–O": 2.28}, "neighbours": {"Cd": "7 O at 2.28 to 2.36 Å", "H1": "1 O at 0.97 Å, facing 1 O at 2.08 Å (O–H···O 145°)", "H2, H3 and H5": "1 O at 0.99 Å, facing 1 O at 1.66 to 1.72 Å (O–H···O 161 to 165°)", "H4 and H6": "1 O at 0.97 to 0.98 Å, facing 1 O at 1.79 to 1.92 Å (O–H···O 161 to 174°)", "C1 and C2": "2 O at 1.25 to 1.26 Å (125 to 126° apart) and 1 C at 1.55 to 1.56 Å", "O1, O2 and O7": "1 C at 1.25 to 1.26 Å and 1 Cd at 2.33 to 2.36 Å (C–O–Cd 117°)", "O3 and O5": "2 H at 0.97 to 0.99 Å (104 to 109° apart) and 1 Cd at 2.28 to 2.35 Å", "O4": "1 C at 1.26 Å and 2 Cd at 2.36 Å", "O6": "2 H at 0.97 and 0.98 Å (104° apart)"}, "shortest_distances_of_other_pairs_Å": {"Cd–Cd": 3.85}, "lowest_mixture_of_other_formulas": [{"formula": "H2O", "space_group": "R-3", "share_of_atoms": 0.562, "formation_energy_eV_per_atom": -1.067, "structure_is_from": "the Materials Project"}, {"formula": "CdCO3", "space_group": "R-3c", "share_of_atoms": 0.312, "formation_energy_eV_per_atom": -1.547, "structure_is_from": "the Materials Project"}, {"formula": "CO2", "space_group": "Pa-3", "share_of_atoms": 0.094, "formation_energy_eV_per_atom": -1.384, "structure_is_from": "the Materials Project"}, {"formula": "C", "share_of_atoms": 0.031}], "energy_above_that_mixture_meV_per_atom": 37}, "measured": ["Measured at 100 K: a = 5.998 Å, b = 6.592 Å, c = 8.459 Å, α = 74.67°, β = 74.28° and γ = 81.17° (Das et al., Dalton Transactions, 2009; COD 7000625). The relaxed volume is 3.4% smaller. In the measured cell, the relaxed fractional coordinates put every atom but H within 0.11 Å of its measured place, and every H within 0.29 Å. A measured place of H is often rough, above all where it was found with X-rays, which hardly see H and put it too near the atom that it is bonded to.", "The calculation began from the structure of COD 4318415 (Inorganic Chemistry, 2002, doi:10.1021/ic025598l).", "Measured: volume 9.67 Å³/atom (100 K, diffraction)."], "notes_on_the_results": {"notes": ["DFT reaches this structure both by itself and after a learned potential has taken the relaxation's first steps. No distortion of lower symmetry was looked for, except any that an order of spins or orbitals brings, so the crystal may be unstable against one.", "Its volume ends 5% smaller than in the measured structure from which it began. The calculation leaves out thermal and zero-point expansion.", "The crystal's relaxation began in space group P1 with 32 atoms in the primitive cell, and ended within 0.03 Å of the higher symmetry of space group P-1.", "Through its 7 O, Cd shares an edge with 1 Cd. That count leaves out C.", "The strongest bonds, judged by their lengths, form layers and separate H₂O groups, and the shortest contact between those is H–O at 1.66 Å. That joins two of one kind of part, and not parts of different kinds. Between atoms other than H it is O–O at 2.63 Å.", "No other structure of this formula was found to lie lower.", "The relaxed crystal is itself among the listed phases, and the Materials Project or the COD lists a sample in its space group.", "No moments survive from a start with parallel spins.", "The band gap is indirect, from a point near k = (−0.15, 0.21, 0.4) to a point near k = (0.11, 0.43, 0.25). The least direct gap lies at the zone-boundary point k = (0, 0.5, 0). Here k is in the reciprocal axes of the conventional cell."]}, "run_times": {"relaxation_and_ground_state": ["The learned potential PET-MAD, first guess at the structure, which DFT may not use (32 atoms): 31 s on 4 vCPUs (AMD EPYC).", "r²SCAN+rVV10 single point, 2 runs (32 atoms, 40 k-points, spin-polarised): 14 to 15 s each on 16 vCPUs (AMD EPYC).", "r²SCAN+rVV10 relaxation, 4 runs (32 atoms): from 14 s (24 k-points, 4 steps) to 31 s (40 k-points, 10 steps) on 16 vCPUs (AMD EPYC), summing to 80 s.", "r²SCAN+rVV10 single point with band energies, 3 runs (32 atoms, 40 k-points): from 8 s (bands at 15 k-points) to 19 s (bands at 145 k-points) on 16 vCPUs (AMD EPYC), summing to 38 s.", "Together these used 41 vCPU-minutes."]}}